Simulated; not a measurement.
{"formula": "CsCu2TcBr8", "space_group": "C2/m", "property": "relaxed structure and formation energy", "method": {"name": "r²SCAN+U+rVV10 (U = 3 eV on Cu)", "program": "dft", "known_error": "On oxides, oxysalts and halides of mono- and divalent Cu in our tests, each left out of the fit of its elements' energies, it missed measured formation enthalpies by 0.02 eV per atom on average. Its competing phases and elements may have used any of our builds. Put on one zero, their energies agreed within 0.13 meV per atom in nine of ten, but about one magnetic run in fifty ended in another state."}, "notes": ["A learned potential took the relaxation's first steps, and DFT finished it. No distortion of lower symmetry was looked for, except any that an order of spins or orbitals brings, so the crystal may be unstable against one.", "The hull is built from a list of measured and predicted phases of these elements, in the same method. Most of those were relaxed by a learned potential and then loosely by DFT, which in a few left the potential's cell as it was.", "The energies of the metals with a U, and of O₂, F₂ and Cl₂, each have a shift that is fitted to measured formation enthalpies.", "The density takes Tc's mass number as 98.", "A label such as Br1 counts that element's sites, in the structure's order.", "Our list of phases has no other structure of this formula, so none was compared.", "Technetium has no stable isotope, so this crystal is radioactive.", "Its gap is called direct or indirect in the zone of the magnetic cell, which is twice as large as the crystal's primitive cell and folds its bands.", "r²SCAN+U+rVV10 can choose the wrong magnetic order, or give one to a crystal that really has none."], "caution": "Some of these results are doubtful; see the notes after them.", "structure": {"cell": {"a": 10.689, "b": 7.173, "c": 9.607, "beta": 106.83}, "sites": [["Cs", "2a", 0, 0, 0], ["Cu", "4i", 0.3984, 0, 0.6899], ["Tc", "2c", 0, 0, 0.5], ["Br", "4i", 0.2253, 0, 0.469], ["Br", "4i", 0.3553, 0, 0.9155], ["Br", "8j", 0.0625, 0.247, 0.6946]], "relaxed_in": "r²SCAN+U+rVV10 (U = 3 eV on Cu)", "before_relaxation": {"source": "a calculated one from the Alexandria database", "space_group": "C2/m", "cell": {"a": 10.789, "b": 7.261, "c": 10.399, "beta": 99.23}, "sites": [["Cs", "2a", 0, 0, 0], ["Cu", "4i", 0.3738, 0, 0.6955], ["Tc", "2c", 0, 0, 0.5], ["Br", "4i", 0.2333, 0, 0.4931], ["Br", "4i", 0.3332, 0, 0.9079], ["Br", "8j", 0.0295, 0.2433, 0.6767]]}}, "values": {"formation_energy_eV_per_atom": -0.753, "energy_above_hull_meV_per_atom": 76, "band_gap_eV": 0.36, "gap_is_direct": false, "least_direct_gap_eV": 0.45, "density_g_per_cm3": 4.7, "volume_Å3_per_atom": 29.37, "magnetic_order": "antiferromagnetic", "kind_of_order_is_decided_in_this_method": true, "net_moment_μB_per_formula_unit": 0.0, "dimensions_of_bonding": 3, "is_polar": false, "nearest_neighbours_Å": {"Cu–Br": 2.34, "Tc–Br": 2.51, "Cs–Br": 3.65}, "neighbours": {"Cs": "12 Br at 3.65 to 4.45 Å [distorted CsBr₁₂ icosahedron; 4 more Br at 5.08 Å]", "Cu": "4 Br (1 at 2.34, 1 at 2.38 and 2 at 2.52 Å) [CuBr₄ tetrahedron, angles 92 to 121°]", "Tc": "6 Br (2 at 2.51 and 4 at 2.52 Å) [TcBr₆ octahedron]", "Br1": "1 Cu at 2.38 Å, 1 Tc at 2.51 Å (Cu–Br–Tc 115°) and 1 Cs at 4.45 Å", "Br2": "1 Cu at 2.34 Å and 3 Cs (2 at 3.90 and 1 at 4.11 Å)", "Br3": "1 Cu at 2.52 Å, 1 Tc at 2.52 Å (Cu–Br–Tc 117°) and 1 Cs at 3.65 Å"}, "lowest_mixture_of_other_formulas": [{"formula": "Cs2TcBr6", "space_group": "Fm-3m", "share_of_atoms": 0.375, "formation_energy_eV_per_atom": -1.366, "structure_is_by_analogy": true}, {"formula": "Cu3Br4", "space_group": "P-43m", "share_of_atoms": 0.292, "formation_energy_eV_per_atom": -0.489, "structure_is_from": "OQMD"}, {"formula": "TcBr4", "space_group": "Pbca", "share_of_atoms": 0.208, "formation_energy_eV_per_atom": -0.566, "structure_is_from": "the Materials Project"}, {"formula": "CuBr2", "space_group": "C2/m", "share_of_atoms": 0.125, "formation_energy_eV_per_atom": -0.451, "structure_is_from": "the Materials Project"}], "energy_above_that_mixture_meV_per_atom": 76}, "notes_on_the_results": {"notes": ["Through its 4 Br, Cu shares corners with 3 Tc. Through its 6 Br, Tc shares corners with 6 Cu. That count leaves out Cs.", "The formation energy is relative to bcc Cs, Cu's fitted energy, hcp Tc and solid Br₂.", "Occupations of the d shells' natural orbitals, out of 1 for each spin, with U = 3 eV on Cu: Cu, majority 1.00, 0.99 × 3, 0.98 and minority 1.00, 0.99 × 2, 0.98, 0.93.", "The crystal has moments on Tc, which has no U, and in our tests on such compounds the gap in r²SCAN+U+rVV10 was typically a third of HSE06's."]}, "run_times": {"relaxation_and_ground_state": ["The learned potential PET-MAD, first guess at the structure, which DFT may not use (12 atoms): 9 s on 4 vCPUs (AMD EPYC).", "r²SCAN+U+rVV10 single point, 4 runs (12 atoms): from 14 s (30 k-points, light settings) to 61 s (30 k-points, spin-polarised) on 4 vCPUs (Intel Xeon), summing to 1.8 min.", "r²SCAN+U+rVV10 single point, 17 runs (spin-polarised): from 7 s (12 atoms, 50 k-points, light settings) to 45 s (24 atoms, 32 k-points, light settings) on 16 vCPUs (Intel Xeon), summing to 5.2 min.", "r²SCAN+U+rVV10 relaxation, 2 runs (12 atoms, spin-polarised): 16 s (48 k-points, 3 steps) and 51 s (108 k-points, 9 steps) on 16 vCPUs (Intel Xeon).", "r²SCAN+U+rVV10 single point with band energies, 2 runs (24 atoms, 60 k-points, spin-polarised): 64 s (bands at 66 k-points) and 98 s (bands at 92 k-points) on 16 vCPUs (Intel Xeon).", "Together these used 2.5 vCPU-hours."]}}